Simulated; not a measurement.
{"formula": "Sc2HfC2", "space_group": "R-3m", "property": "electron–phonon coupling and superconductivity", "method": {"name": "An attempt at harmonic phonons and their coupling to the electrons by linear response in PBEsol, with spin–orbit coupling, and then at the isotropic Eliashberg equations, with an assumed μ* of 0.13, the conventional value (arXiv:cond-mat/9604124), which we take at the phonons' root mean square energy", "program": "dft"}, "notes": ["The second relaxation has no spin–orbit coupling.", "It's in PBEsol since we don't run r²SCAN's linear response with spin–orbit coupling."], "caution": "Some of these results are doubtful; see the notes after them.", "structure": {"cell": {"a": 3.305, "c": 25.206}, "sites": [["Sc", "6c", 0, 0, 0.2324], ["Hf", "3a", 0, 0, 0], ["C", "6c", 0, 0, 0.3877]], "relaxed_in": "r²SCAN", "starting_structure": "a guess, made by putting other elements into another crystal's structure, and relaxing or resizing it with learned potentials"}, "values": {"electron_phonon_coupling_lambda": null, "superconducting_temperature_K": null}, "ground_state": {"method": "r²SCAN", "program": "dft", "energy_above_hull_meV_per_atom": 7, "magnetic_order": "none"}, "notes_on_the_results": {"notes": ["No value is given. Its phonons are real at the calculated wavevectors but come out imaginary between them, as they do in a crystal that is nearly unstable, or on a mesh that is too coarse. There were 4 runs, in which the phonons' mesh, the k-points and the Fermi surface's mesh stood for supercells of the following widths. At 11, 34 and 90 Å, some phonons came out imaginary between the calculated wavevectors, and λ was 0.17. At 13, 38 and 101 Å, the same happened. At 16, 31 and 94 Å, some phonons came out imaginary between the calculated wavevectors. At 17, 35 and 104 Å, some phonons came out imaginary between the calculated wavevectors, and λ was 0.17. No larger mesh was tried, by our limits on a calculation's memory and time.", "The run's numbers follow all the same. They may be far off.", "The DFT code relaxed the crystal again in PBEsol, where its volume is 2.4% smaller. Linear response gave its harmonic phonons and their coupling to the electrons, with spin–orbit coupling, on a mesh that stands for a supercell 17 Å wide. The electrons' smearing of 0.4 eV, with which the phonons were calculated, can hide a weak charge-density wave. For the sums over the Fermi surface, the phonons and their coupling were interpolated onto a much denser mesh.", "Coupling: λ = 0.17, with 0.42 states per eV per atom at PBEsol's Fermi level. The phonons that couple have a logarithmic mean of 30.7 meV and a root mean square of 44.1 meV, so λ⟨ω²⟩ = 334 meV². That product goes inversely as the mass of the atoms that move, so it weighs light atoms most, and compares the strength of scattering only between crystals of like masses. The highest phonon is 79.9 meV.", "Phonons under 31.6 meV give half of λ. By wavevector, the 37% of the zone that couples most strongly gives half. The three lowest of the 15 branches give 24%. By the atoms that move, Sc gives 0.07, Hf gives 0.04 and C gives 0.06.", "Transition: the isotropic Eliashberg equations give none down to 0.1 K with an assumed repulsion of μ* = 0.13, or even 0.10.", "The coupling makes the electrons 1 + λ = 1.17 times as heavy, and with that their heat capacity over the temperature is γ = 5.80 mJ/(mol K²) per formula unit. The bands alone give a plasma energy of E = 3.4 eV and a Fermi speed of v = 0.40 × 10⁶ m/s, in the mean over directions. With no isotropic transition, no gap, penetration depth or coherence length is given.", "With an eighth of the points on the mesh for the Fermi surface, λ comes out within 1%. The full mesh's density of states is within 3% of the converged one. These numbers are from the run at 17, 35 and 104 Å. At q = (0, 0, 1.5) and q = (0.5, 0, 0.5) in the reciprocal axes of the cell that is given, where a distortion would double the primitive cell, the phonons are merely interpolated, so an instability there could be missed. The usual correction of the interpolated phonons, from a finer mesh of k-points, couldn't be had, so they are interpolated plainly, which can put λ a fifth or more off."], "on_the_method": {"known_error": "In our tests on 11 heavy superconductors it gave 0.4 to 3.4 times the measured transition temperatures, and typically 0.8 times. Those runs had passed the checks that this one failed."}}, "run_times": {"this_property": ["PBEsol single point, 2 runs (5 atoms): 5 s (121 k-points) and 11 s (1,250 k-points) on 4 vCPUs (Intel Xeon).", "PBEsol relaxation (5 atoms, 578 k-points, 6 steps): 14 s on 4 vCPUs (Intel Xeon).", "PBEsol+SOC DFPT electron–phonon coupling with its ground state, Boltzmann resistivity and Eliashberg equations, 3 runs (5 atoms): from 25 min (432 k-points, 16-point q-mesh, 8,192-point fine k- and q-mesh) to 95 min (512 k-points, 64-point q-mesh, 13,824-point fine k- and q-mesh) on 60 vCPUs (Intel Xeon), summing to 3.2 h.", "PBEsol+SOC DFPT electron–phonon coupling with its ground state, Boltzmann resistivity and Eliashberg equations, completed despite an imaginary phonon (5 atoms, 392 k-points, 49-point q-mesh, 10,584-point fine k- and q-mesh): 3.2 h on 60 vCPUs (Intel Xeon).", "Together these used 383 vCPU-hours."]}}